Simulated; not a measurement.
{"formula": "Fe2O2(TeO3)", "space_group": "P2_1/c", "property": "pair of antisites", "of": {"defect": "Fe and Te on each other's sites", "charge": 0}, "method": {"name": "r²SCAN+U (U = 2.5 eV on Fe) supercell, relaxed in a fixed cell", "program": "dft", "known_error": "It wasn't checked against measurement; in our tests larger cells changed it by up to 0.52 eV, and may change it by more where the two atoms aren't neighbours or leave their sites."}, "notes": ["Two nearby atoms of unlike elements, from among Fe and Te, were exchanged in an antiferromagnetic supercell of 128 atoms that repeats every 11.8 Å, and all atoms were relaxed in the fixed cell.", "Only the neutral defect was calculated, though in a crystal with a gap a charged one may cost less.", "An element's sites are numbered in the order in which the structure lists them.", "The values leave out spin–orbit coupling.", "The remaining notes are on the crystal's structure and ground state.", "In our tests on oxides, the gap in r²SCAN with a U missed measured ones by 0.5 eV on average, and was about as often too wide as too narrow.", "r²SCAN+U can choose the wrong magnetic order, or give one to a crystal that really has none."], "caution": "Some of these results are doubtful; see the notes after them.", "values": {"energy_to_exchange_two_nearby_atoms_eV": 2.72}, "structure": {"cell": {"a": 7.699, "b": 4.955, "c": 10.878, "beta": 103.07}, "sites": [["Fe", "4e", 0.0322, 0.0634, 0.3675], ["Fe", "4e", 0.1838, 0.04, 0.0928], ["Te", "4e", 0.3582, 0.5513, 0.3359], ["O", "4e", 0.0519, 0.7505, 0.4847], ["O", "4e", 0.0945, 0.625, 0.7308], ["O", "4e", 0.2321, 0.1056, 0.6851], ["O", "4e", 0.2594, 0.2078, 0.9362], ["O", "4e", 0.4233, 0.6293, 0.6576]], "relaxed_in": "r²SCAN+U (U = 2.5 eV on Fe)", "starting_structure": "a calculated one from the Materials Project"}, "ground_state": {"method": "r²SCAN+U", "program": "dft", "energy_above_hull_meV_per_atom": 1, "magnetic_order": "antiferromagnetic"}, "notes_on_the_results": {"notes": ["The cheapest pair is Fe1–Te (3.31 Å), whose exchange takes 2.72 eV.", "The mean distance to the atoms that were nearest to each site goes from 2.01 to 1.94 Å with Te on Fe1's site (5 O) and from 1.91 to 1.90 Å with Fe on Te's site (3 O). The distances that shorten by 0.4 Å or more, to under 3.6 Å, are 2 O–Te from 2.64 to 2.16 Å, 1 Fe–Te from 4.03 to 3.52 Å and 1 Fe–O from 3.98 to 3.40 Å.", "The exchanged atoms' moments: Fe +3.2 μB, against +3.9 on its own site. Each is counted in a sphere whose size follows the atom's shortest bond, so part of a change can come from that. The crystal's gap in r²SCAN+U is 2.45 eV, and the swap leaves 1.0 electrons in it, about 0.9 eV above the valence band, and 1.0 electrons in it, about 1.5 eV above the valence band. Its empty levels lie down to about 0.1 eV under the conduction band, and further filled levels lie up to about 0.2 eV above the valence band.", "With a U, electrons can settle in several states. Those beside the swap weren't fully searched, and no start moved an electron between atoms, so a lower state may have been missed.", "A learned potential (PET-OMat) gave DFT its first guesses, and found no other low minimum by pushing the atoms around this pair, leaving aside any in which it goes back. Also relaxed: Fe2–Te (3.69 Å), 0.17 eV higher; Fe2–Te (3.44 Å), 0.28 eV higher; Fe1–Te (3.56 Å), 0.30 eV higher; Fe1–Te (3.64 Å), 0.49 eV higher; Fe2–Te (3.39 Å), 0.49 eV higher; Fe2–Te (3.61 Å), 0.57 eV higher."]}, "run_times": {"this_property": ["The learned potential PET-OMat, relaxations of a supercell with an antisite pair (128 atoms, 7 defect positions): 1.8 min on 16 vCPUs (AMD EPYC).", "r²SCAN+U relaxation in a fixed cell, 9 runs (128 atoms, 4 k-points, spin-polarised): from 97 s (6 steps) to 9.4 min (9 steps) on 16 vCPUs, summing to 43 min.", "r²SCAN+U single point, 9 runs (spin-polarised): from 22 s (32 atoms, 48 k-points) to 3.8 min (128 atoms, 12 k-points) on 16 vCPUs, summing to 22 min.", "r²SCAN+U single point (32 atoms, 16 k-points, spin-polarised): 39 s on 4 vCPUs (AMD EPYC).", "Together these used 18 vCPU-hours.", "Its runs, timed or not, include those on the perfect crystal."]}}